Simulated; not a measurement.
{"formula": "ZrNbMn2", "space_group": "P4/mmm", "property": "altermagnetism and spin splitting", "method": {"name": "r²SCAN", "program": "dft", "known_error": "Its classing of a given order agreed with a second analysis for all 137 antiferromagnets in our tests, so it is as sure as the calculated order and structure."}, "notes": ["These values belong to the calculated collinear order, which may well not be the real one, and another order would have others.", "The remaining notes are on the crystal's structure and ground state.", "r²SCAN can give a metal moments that are too large, or that the real one lacks, and can choose the wrong order.", "r²SCAN's large moments on Mn made several metals' volumes over 5% too large in our tests."], "caution": "The crystal's structure or ground state is in some doubt; see the notes after the results.", "structure": {"cell": {"a": 4.182, "c": 3.973}, "sites": [["Zr", "1a", 0, 0, 0], ["Nb", "1c", 0.5, 0.5, 0], ["Mn", "2e", 0, 0.5, 0.5]], "relaxed_in": "r²SCAN", "starting_structure": "a calculated one from the Alexandria database"}, "values": {"is_altermagnet": false, "largest_spin_moment_within_a_sphere_μB": 3.56, "best_other_order_less_best_altermagnet_meV_per_magnetic_atom": -312}, "ground_state": {"method": "r²SCAN", "program": "dft", "energy_above_hull_meV_per_atom": 131, "magnetic_order": "antiferromagnetic"}, "notes_on_the_results": {"notes": ["In the calculated order, spins are parallel out to 2.96 Å, and opposed in all of the Mn–Mn pairs at 3.97 Å and in none at 4.18 Å. The real crystal's pattern can be another.", "It isn't an altermagnet, since a translation takes one spin's atoms to the other's, which makes the two spins' bands the same at every k-point. Of the orders that were searched, the best altermagnet lies 312 meV per Mn higher. That compares the best order of each sort on the structure and k-points of the search's rougher runs, and so leaves out what each gains by relaxing.", "The remaining notes are on the crystal's structure and ground state.", "The crystal's relaxation moved far from the starting structure."]}}